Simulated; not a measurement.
{"formula": "Fe2RhCu", "space_group": "P4/mmm", "property": "magnetocrystalline anisotropy and orbital moments", "method": {"name": "r²SCAN with spin–orbit coupling, in the projected form, by second variation, summed by tetrahedra, without the spins' canting", "program": "dft", "known_error": "On 20 ferromagnetic metals in our tests, given their measured structures and orders, it had the measured easy direction for 16 and the anisotropy constant within a factor of two for 10, but another order can reverse its sign. r²SCAN has no unique form for spins that can tilt. On 60 random magnets with small cells, in the DFT code but with smearing, older PAW data and coarser k-meshes, the spin–orbit part in its multicollinear form, which we trust less, differed from the projected form's by a median of 21%, and had the other sign for 6."}, "notes": ["The anisotropy field is 2K/M, the magnetic hardness is √(K/μ₀M²), and the bound on the energy product is for a coercivity as large as that field.", "The anisotropy is for 0 K, and includes the dipolar energy. We haven't tested the orbital moments against measurements.", "The remaining notes are on the crystal's structure and ground state.", "r²SCAN puts the magnetic metals Cr, Fe and Co too low in energy beside many of their compounds, so one that has been made can seem unstable, most of all where that element is among its competing phases.", "r²SCAN can give a metal moments that are too large, or that the real one lacks, and can choose the wrong order."], "caution": "The crystal's structure or ground state is in some doubt; see the notes after the results.", "values": {"anisotropy_constant_MJ_per_m3": 1.64, "anisotropy_energy_meV_per_magnetic_atom": 0.26, "easy_axis": "c", "direction_is_clear_of_the_k_point_error": true, "anisotropy_field_T": 2.6, "magnetic_hardness_parameter": 0.89, "bound_on_the_energy_product_kJ_per_m3": 518, "spin_magnetisation_T": 1.61, "orbital_moments_μB": {"spins along c": {"Fe": 0.061, "Rh": 0.057, "Cu": 0.008}, "spins along a": {"Fe": 0.054, "Rh": 0.051, "Cu": 0.01}}}, "structure": {"cell": {"a": 3.673, "c": 3.718}, "sites": [["Fe", "2e", 0, 0.5, 0.5], ["Rh", "1a", 0, 0, 0], ["Cu", "1c", 0.5, 0.5, 0]], "relaxed_in": "r²SCAN", "starting_structure": "a calculated one from the Alexandria database"}, "ground_state": {"method": "r²SCAN", "program": "dft", "energy_above_hull_meV_per_atom": 104, "magnetic_order": "ferromagnetic"}, "notes_on_the_results": {"notes": ["Spin–orbit coupling is added to the collinear state by second variation. In r²SCAN the spin moments within atomic spheres are Fe 3.14, Rh 0.77, Cu 0.14 μB. The magnetic atoms are taken to be those of Fe.", "The easy axis is c. Spins at right angles to it, along a, cost 0.257 meV per magnetic atom more, so K = 1.64 MJ/m³, to within about 0.05 from the k-points and how they are summed.", "In meV per magnetic atom, the energy along a less that along c is made of +0.297 from spin–orbit coupling in second variation with smearing, +0.008 from removing the smearing and −0.048 from the dipolar fields between the atoms (without a sample's shape). Half the change in each element's spin–orbit energy is Fe +0.124, Rh +0.155, Cu +0.008. That splits what two elements cause together equally between them, and would add up to the first part if second order were exact.", "Orbital moments are means over a site's atoms, projected on orthogonalised (Löwdin) atomic orbitals, in second variation, and positive where parallel to the atom's spin.", "The dipolar part is summed over the spin density of the run without spin–orbit coupling. It leaves out each atom's field on itself, taking an atom to be all the points that lie nearest to it. With touching spheres as the atoms, it would be −0.047 meV per magnetic atom, in place of −0.048.", "In its projected form, r²SCAN sees the spin density only along the direction that is being tested, so a tilt of the spins away from that direction has no exchange field. Symmetry lets the spins cant when they lie along some of these directions. The projected form leaves out the energy of that canting, which can exceed the whole anisotropy, and reverse its sign.", "The finest k-mesh has 5,488 points. The directions' energies are summed on it by tetrahedra, which have no smearing but converge more slowly with the k-mesh. The density, the spin and orbital moments and the elements' shares have a Gaussian smearing of 0.1 eV. The PAW data and the cutoff, of 561 eV, are the defaults of the DFT code.", "The remaining notes are on the crystal's structure and ground state.", "The ground state leaves out spin–orbit coupling, which is strong on Rh, and can change or remove the moments, and with them the order and any gap."]}, "run_times": {"this_property": ["r²SCAN single point (4 atoms, 686 k-points, spin-polarised): 10 s on 4 vCPUs (Intel Xeon).", "NumPy and SciPy, dipolar sum over the spin density: 1 s on 4 vCPUs (Intel Xeon).", "r²SCAN single point with force-theorem magnetic anisotropy, continued from the converged state (4 atoms, 686 k-points, 5,488-point k-mesh for the non-self-consistent bands, spin-polarised): 88 s on 4 vCPUs (Intel Xeon).", "Together these used 6.6 vCPU-minutes."]}}